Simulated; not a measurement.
{"formula": "TiS2", "space_group": "R-3m", "property": "point defect", "of": {"defect": "interstitial H"}, "method": {"name": "HSE06 supercell at one k-point, with the atoms held where r²SCAN+rVV10 left them after a search in PBEsol, and corrected for its size", "program": "VASP 6.6.1, with our DFT code for the band gap and the permittivities, and pydefect 0.10.1 for the correction", "known_error": "Hydrogen's levels were 0.09 eV from measured ones on average in eight semiconductors."}, "notes": ["Charges from +1 to −1 were calculated, in a supercell of 48 atoms whose images lie 10.1 Å apart. There, at one mean-value k-point, away from Γ, VASP relaxed seven defect structures with PBEsol, and then, with r²SCAN+rVV10, the best at each charge that the defect held. A relaxation stops, often at its first step in the second functional, once it is predicted to gain under 4 meV more in the first or 8 meV in the second, and that gain is counted. One that runs out of steps may have up to 50 meV left. The size correction (after Kumagai and Oba) uses a static permittivity of 6 to 130 by axis.", "Only the nearest neighbours are listed, so longer bonds may be left out.", "A shallow level's depth isn't the hybrid's own, since the model takes its mass and permittivity from the study in r²SCAN."], "caution": "Some of these results are doubtful; see the notes after them.", "structure": {"cell": {"a": 3.41, "c": 18.91}, "sites": [["Ti", "3a", 0, 0, 0], ["S", "6c", 0, 0, 0.4076]], "relaxed_in": "r²SCAN+rVV10", "starting_structure": "a calculated one from the Materials Project"}, "values": {"host_band_gap_eV": 0.66, "stable_charges": [1, 0], "transition_levels": [{"charges": "+1/0", "above_valence_band_eV": 0.66, "below_conduction_band_eV": 0.0, "kind": "shallow donor"}]}, "ground_state": {"method": "r²SCAN+rVV10", "program": "our DFT code", "energy_above_hull_meV_per_atom": 27, "magnetic_order": "none"}, "notes_on_the_results": {"notes": ["VASP then ran HSE06 on two of the defect's structures and on the perfect cell, with the atoms held. Those are the states that were stable in r²SCAN or might become so, and the hybrid hasn't tested any other charge. The valence-band top is the perfect cell's highest level, moved by r²SCAN's step from its k-point to the true top, and the gap of 0.7 eV is HSE06's by our DFT code.", "As the Fermi level rises through the gap, the defect's charge goes from +1 to 0. (+1/0) is shallow: no deeper state of its electron was found, and a hydrogen-like model with a calculated band mass of 0.65 free-electron masses binds it by under 0.01 eV. No negative state was found to be stable in the gap.", "Counting from the valence-band top, the study from r²SCAN+rVV10's energies, in the same gap, has (+1/0) shallow, under 0.01 eV from the conduction-band bottom by a hydrogen-like model.", "At a charge of +1, it has 1 S at 1.36 Å.", "In HSE06 some of the charge is in a band at a charge of 0, so that state is left out.", "These further numbers aren't settled. A state at a charge of 0 isn't counted, since some of the charge is in a band. If it is counted, then by HSE06's own states, at +1 and 0, (+1/0) lies 0.08 eV inside the conduction band. The energy of so spread an electron depends on the cell. At its one k-point, the perfect crystal's lowest empty level lies 0.21 eV above the conduction-band bottom, and the electron gains up to 0.13 eV by exchange with itself.", "The remaining notes are on the crystal's structure and ground state.", "The crystal's relaxation moved far from the starting structure.", "The crystal lies 27 meV per atom above another structure of this formula, one from the Materials Project in space group P-3m1.", "In r²SCAN+rVV10, a gap as narrow as this crystal's is often half the real one, or less."]}, "run_times": {"this_property": ["Our DFT code, r²SCAN single point, 2 runs (3 atoms): 5 s (196 k-points) and 6 s (722 k-points) on 4 vCPUs (AMD EPYC).", "Our DFT code, r²SCAN single point with band energies, 3 runs (3 atoms, 432 k-points): from 5 s (bands at 8 k-points) to 7 s (bands at 214 k-points) on 4 vCPUs (AMD EPYC), summing to 17 s.", "Our DFT code, HSE06 single point with band energies (3 atoms, 256 k-points, bands at 1 k-point): 15 s on 16 vCPUs (AMD EPYC).", "Our DFT code, HSE06 single point (3 atoms, 256 k-points): 9 s on 16 vCPUs (AMD EPYC).", "Our DFT code, r²SCAN DFPT Γ-point phonons, permittivity and Born charges with their ground state (3 atoms, 722 k-points, 3,136-point k-mesh for the density and further k-points of its own for the field's response): 26 s on 16 vCPUs (AMD EPYC).", "pydefect, finite-size charge corrections, 8 runs: 3 to 4 s each on 4 vCPUs (AMD EPYC), summing to 27 s.", "Its runs, timed or not, include those on the perfect crystal, and the semilocal search for the defect's structures."]}}